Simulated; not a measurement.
{"material": "amorphous B₃₄Si₂₉N₂₁H₁₆ at 2.310 g/cm³", "family": "covalent amorphous films", "design": {"base": "B", "second": "H", "second_percent": 16, "third": "N", "third_percent": 21, "fourth": "Si", "fourth_percent": 29, "packing": 91}, "nominal_atomic_percent": {"B": 34.0, "H": 16.0, "N": 21.0, "Si": 29.0}, "method": "One cell of this glass, which learned potentials quenched from the melt and DFT then relaxed. One cell's values scatter about the glass's. Springs hindered gas molecules from forming while it was hot, and where there is Si they also hinder any O from bonding to C or H. The density is an input. So fast a quench leaves far more dangling bonds than a real film has, and the composition may really crystallise or unmix. VASP then calculated the cells in r²SCAN+rVV10 at one k-point, without spin. A cell counts as relaxed if no force is over 0.15 eV/Å. A learned potential proposes how the ions follow a strain or a field, and directions in which it slides are pinned. That can leave one cell's modulus a fifth too high. The moduli are Voigt's averages, an upper bound. Neighbours are counted within 0.4 Å of the sum of their covalent radii but not across four-membered rings, and their means are over the atoms other than hydrogen. The mean bond length averages each kind of bond's median, and leaves out bonds to hydrogen. The formation energy is from the elements' crystals and molecules, whose runs had their own cutoff and k-meshes, with no correction. The electrons' responses are plain r²SCAN's. The spectrum is of independent electrons on a finer mesh, with the empty bands raised by HSE06's shift. The index is at 633 nm, from ε∞ in a finite field, with that spectrum's dispersion. A defect's absorption can pull a cell's index below √ε∞.", "check_against_measurements": {"summary": "Against measurements on deposited films, at their measured densities, this method's mean error, and its root-mean-square error in a change, were: Young's modulus 15% high and 31% (9 cases, and 4 with no value); index 31% high and 76% (10 cases, and 7 with no value); dielectric constant κ 4% low and 23% (13 cases, and 1 with no value). Over amorphous materials of all sorts, they were 1% high and 2% for 50 bond lengths, and 1% high and 13% for 53 coordination numbers. The index did no better than predicting no change. No formation energy or thermal conductivity was compared.", "properties": {"Young's modulus": {"bar": "missed, with an error in a change of 31%, against a bar of 22% and 143% for predicting no change", "least_change_taken_as_resolved": "37%"}, "dielectric constant κ": {"bar": "missed, with an error in a change of 23%, against a bar of 15% and 40% for predicting no change", "least_change_taken_as_resolved": "27%"}, "mean bond length": {"bar": "missed, with an error in a change of 2.7% among films, against a bar of 2% and 22% for predicting no change", "least_change_taken_as_resolved": "4%"}, "mean coordination number": {"bar": "missed, with an error in a change of 13% (15% among films), against a bar of 10% and 69% for predicting no change", "least_change_taken_as_resolved": "17%"}}, "failed": {"refractive index": "an error in a change of 76%, against a bar of 3.5% and 18% for predicting no change"}}, "caution": "Some of these results are doubtful; see the notes after them.", "atoms_in_the_cell": {"B": 38, "H": 18, "N": 24, "Si": 33}, "density_g_per_cm3": 2.31, "youngs_modulus_gpa": 138.41, "mean_coordination": 3.968, "mean_bond_length_angstrom": 1.85, "formation_energy_ev_per_atom": -0.262, "pressure_gpa": 3.41, "bulk_modulus_gpa": 93.581, "shear_modulus_gpa": 55.209, "hse06_gap_between_levels_at_gamma_ev": 0.741, "failures": ["It gave no response to a field. The electrons didn't reach self-consistency."], "structure_from_the_learned_potential": {"cubic_cell_side_angstrom": 10.674, "positions_angstrom": {"B": [[9.521, 4.579, 5.866], [8.111, 8.42, 3.737], [3.595, 1.276, 4.567], [4.372, 6.515, 9.87], [9.04, 1.671, 1.801], [2.253, 6.987, 7.281], [3.855, 7.793, 3.822], [2.519, 8.25, 8.562], [4.936, 6.722, 8.246], [9.593, 6.264, 3.992], [1.908, 6.851, 4.875], [4.133, 5.141, 8.725], [6.888, 3.275, 3.014], [4.194, 8.078, 9.092], [3.655, 5.367, 3.885], [3.775, 6.034, 7.158], [7.958, 2.427, 5.123], [7.58, 4.772, 8.641], [6.634, 3.326, 8.363], [5.775, 9.368, 4.022], [3.82, 7.811, 7.389], [7.878, 0.025, 4.564], [5.86, 2.748, 9.817], [10.326, 9.965, 9.762], [4.943, 3.582, 8.66], [2.887, 7.45, 10.094], [0.756, 2.984, 6.387], [5.968, 1.266, 4.087], [6.328, 3.348, 0.583], [2.146, 2.132, 4.482], [2.838, 5.703, 9.829], [5.484, 2.947, 7.093], [7.856, 8.124, 0.344], [2.446, 1.081, 6.65], [0.271, 9.92, 0.702], [1.729, 6.743, 8.965], [0.617, 10.382, 5.816], [2.485, 5.395, 8.134]], "H": [[6.838, 5.613, 4.086], [3.461, 2.669, 1.522], [4.119, 4.279, 3.716], [7.732, 4.11, 2.922], [4.142, 5.536, 6.156], [4.926, 3.516, 6.186], [1.851, 4.47, 7.758], [7.903, 1.519, 2.159], [2.655, 1.614, 7.737], [9.649, 4.753, 7.155], [4.172, 9.576, 0.95], [4.221, 8.537, 6.536], [3.014, 4.738, 1.833], [7.538, 7.425, 6.866], [4.831, 9.006, 9.432], [2.523, 10.017, 2.474], [5.191, 6.42, 0.174], [2.576, 7.915, 0.474]], "N": [[4.486, 6.54, 3.634], [0.157, 3.97, 5.576], [5.987, 3.049, 1.905], [1.562, 2.994, 3.464], [8.454, 1.103, 5.358], [8.738, 9.704, 3.985], [10.515, 5.404, 3.274], [2.32, 5.515, 4.407], [1.742, 2.147, 5.838], [8.308, 3.701, 5.711], [4.627, 1.468, 3.617], [10.412, 9.199, 1.839], [6.449, 10.63, 4.369], [10.1, 1.2, 2.762], [9.375, 6.038, 5.42], [3.757, 0.757, 5.912], [8.947, 7.328, 3.252], [1.223, 7.082, 6.152], [1.544, 10.523, 6.897], [6.688, 8.243, 3.831], [2.447, 7.916, 4.113], [6.843, 2.424, 4.158], [0.924, 10.149, 4.434], [4.369, 9.15, 3.877]], "Si": [[6.768, 6.319, 7.694], [4.989, 0.086, 0.583], [2.578, 9.607, 3.964], [7.64, 4.694, 10.646], [9.105, 8.364, 9.472], [0.975, 4.455, 4.159], [7.374, 1.514, 8.947], [1.006, 2.921, 0.022], [4.645, 1.931, 1.976], [8.52, 8.847, 7.263], [9.745, 0.982, 8.604], [6.971, 4.305, 6.6], [5.08, 0.946, 7.027], [0.875, 2.001, 2.257], [7.001, 9.859, 10.536], [9.488, 3.508, 0.86], [10.593, 5.572, 1.525], [6.618, 10.137, 8.047], [8.826, 0.619, 0.052], [6.776, 6.611, 0.939], [9.425, 7.73, 1.607], [9.501, 4.579, 8.744], [1.916, 0.348, 1.124], [2.347, 1.157, 9.708], [6.182, 6.652, 3.289], [10.257, 10.224, 3.275], [10.456, 6.617, 8.938], [1.481, 9.987, 8.545], [2.048, 4.859, 0.717], [4.543, 1.326, 9.29], [10.251, 6.97, 6.588], [9.469, 0.219, 6.467], [0.304, 2.848, 8.384]]}}, "structure_relaxed_by_dft": {"cubic_cell_side_angstrom": 10.674, "positions_angstrom": {"B": [[9.543, 4.509, 5.682], [8.101, 8.373, 3.787], [3.694, 1.294, 4.533], [4.34, 6.491, 9.978], [8.893, 1.449, 2.183], [2.358, 7.062, 7.301], [3.87, 7.772, 3.8], [2.6, 8.335, 8.621], [5.006, 6.747, 8.365], [9.597, 6.231, 3.873], [1.963, 6.808, 4.831], [4.142, 5.193, 8.775], [7.038, 3.269, 3.114], [4.238, 8.084, 9.231], [3.631, 5.34, 3.803], [3.859, 6.11, 7.205], [8.012, 2.342, 5.224], [7.857, 4.801, 8.807], [6.731, 3.481, 8.425], [5.772, 9.359, 4.027], [3.934, 7.883, 7.481], [7.882, 10.644, 4.603], [5.944, 2.956, 9.883], [10.27, 9.927, 9.693], [4.975, 3.698, 8.675], [2.865, 7.459, 10.149], [0.655, 2.835, 6.146], [6.041, 1.26, 4.118], [6.555, 3.426, 0.675], [2.23, 2.103, 4.393], [2.773, 5.697, 9.828], [5.572, 3.036, 7.188], [7.747, 8.206, 0.345], [2.435, 1.024, 6.537], [0.213, 10.015, 0.656], [1.756, 6.827, 8.941], [0.639, 10.203, 5.814], [2.518, 5.461, 8.105]], "H": [[6.864, 5.562, 4.057], [3.584, 2.974, 1.622], [4.078, 4.258, 3.567], [7.9, 4.092, 3.061], [4.235, 5.631, 6.187], [5.351, 3.675, 6.14], [1.862, 4.574, 7.649], [7.857, 0.871, 2.343], [2.662, 1.635, 7.585], [9.99, 4.728, 7.034], [4.085, 9.763, 0.923], [4.389, 8.624, 6.662], [2.417, 4.817, 1.848], [7.406, 7.567, 6.692], [4.878, 8.969, 9.668], [2.443, 9.873, 2.361], [5.091, 6.32, 0.328], [2.51, 7.911, 0.525]], "N": [[4.488, 6.504, 3.623], [0.099, 3.849, 5.321], [6.157, 3.105, 1.974], [1.669, 2.973, 3.37], [8.479, 0.999, 5.451], [8.758, 9.625, 4.07], [10.429, 5.334, 3.058], [2.292, 5.474, 4.331], [1.695, 2.023, 5.687], [8.328, 3.677, 5.783], [4.73, 1.517, 3.614], [10.39, 9.269, 1.815], [6.46, 10.6, 4.399], [10.058, 1.139, 2.984], [9.474, 6.007, 5.327], [3.807, 0.782, 5.882], [8.927, 7.316, 3.214], [1.342, 7.046, 6.14], [1.551, 10.475, 6.867], [6.679, 8.204, 3.88], [2.468, 7.876, 4.079], [6.948, 2.386, 4.226], [0.978, 10.05, 4.426], [4.372, 9.139, 3.825]], "Si": [[6.902, 6.344, 7.889], [4.848, 0.31, 0.568], [2.565, 9.551, 3.81], [8.028, 4.86, 0.169], [8.983, 8.335, 9.423], [0.971, 4.419, 3.961], [7.407, 1.618, 8.977], [0.684, 2.776, 0.274], [4.702, 2.101, 2.01], [8.077, 8.86, 7.371], [9.626, 0.874, 8.473], [7.052, 4.391, 6.661], [5.009, 1.053, 7.111], [0.813, 1.912, 2.365], [6.876, 9.997, 10.621], [9.11, 2.807, 0.781], [10.308, 5.695, 1.319], [6.426, 10.286, 8.215], [8.861, 0.528, 0.059], [6.747, 6.654, 0.992], [9.363, 7.852, 1.572], [9.767, 4.57, 8.549], [1.845, 0.536, 0.91], [2.05, 1.548, 9.359], [6.174, 6.626, 3.307], [10.281, 10.138, 3.345], [10.489, 6.698, 8.901], [1.482, 10.059, 8.567], [1.701, 4.817, 0.547], [4.358, 1.641, 9.337], [10.418, 6.764, 6.559], [9.444, 10.571, 6.423], [0.327, 2.661, 8.125]]}}, "notes_on_the_results": {"known_limit": "A later test found that the cells of amorphous B₃₄Si₂₉N₂₁H₁₆ at 2.310 g/cm³ (a packing of 91) have partly unmixed. On average, N is 38% of the atoms in a cell's richer half and 2% in the other, where a random mix would give about 27% and 15%. The means over the cells may therefore depend on their size, and needn't be a uniform film's. "}, "run_times": ["melt and quenches on learned NEPs in LAMMPS, and an anneal on PET-MAD-S 1.6, 6 runs (110 to 115 atoms): 4,275 to 5,546 s each on 4 vCPUs (AMD EPYC).", "r²SCAN+rVV10 relaxation in VASP, 6 runs (110 to 115 atoms): 563 to 1,434 s each on 16 vCPUs (AMD EPYC, Intel Xeon).", "r²SCAN response to a field in VASP, with no result: 5,870 s on 16 vCPUs (AMD EPYC).", "r²SCAN+rVV10 elastic constants in VASP, 5 runs (110 to 113 atoms): 688 to 1,520 s each on 16 vCPUs (AMD EPYC).", "HSE06 levels in VASP, 4 runs (112 to 113 atoms): 61 to 94 s each on 16 vCPUs (AMD EPYC).", "r²SCAN optical spectrum in VASP, 4 runs (112 to 113 atoms): 225 to 498 s each on 16 vCPUs (AMD EPYC, Intel Xeon).", "r²SCAN response to a field in VASP, 3 runs (112 to 113 atoms): 815 to 1,480 s each on 16 vCPUs (AMD EPYC, Intel Xeon).", "r²SCAN+rVV10 force constants in VASP, 3 runs (112 to 113 atoms): 381 to 499 s each on 16 vCPUs (AMD EPYC).", "r²SCAN+rVV10 elastic constants in VASP, with no result: 1,051 s on 16 vCPUs (AMD EPYC)."]}